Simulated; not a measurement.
{"formula": "Mn6Ga2C", "space_group": "P4/mmm", "property": "magnetic moments under pressure", "method": {"name": "r²SCAN, from cells of slightly less and more volume with the shape and atoms relaxed, at 0 K", "program": "dft", "known_error": "In our tests of r²SCAN on three strongly magnetic metals, the net moment's fall with pressure was within 12% of the measured one in two of them, but three times too small in YFe₂, and in 29 crystals whose d ln m/d ln V was 1 or more, another meta-GGA found no magnetic order in half, and typically differed by a factor of two in the rest."}, "notes": ["r²SCAN can give V, Cr or Mn moments that are too large, or that the real metal lacks, and may then make it far too soft. In one test, on ten metals in which a third or more of the atoms were of those elements and had at least 1 μB, three bulk moduli were 24 to 43% below the measured ones, and the rest within 18%.", "The remaining notes are on the crystal's structure and ground state.", "r²SCAN can give a metal moments that are too large, or that the real one lacks, and can choose the wrong order.", "r²SCAN's large moments on Mn made several metals' volumes over 5% too large in our tests."], "values": {"log_moment_slope_with_log_volume": 0.77, "hydrostatic_bulk_modulus_GPa": 100}, "structure": {"cell": {"a": 3.966, "c": 7.592}, "sites": [["Mn", "2e", 0, 0.5, 0.5], ["Mn", "2f", 0, 0.5, 0], ["Mn", "2g", 0, 0, 0.2581], ["Ga", "2h", 0.5, 0.5, 0.248], ["C", "1a", 0, 0, 0]], "relaxed_in": "r²SCAN", "starting_structure": "a calculated one, made by putting other elements into a structure from the Materials Project or the Crystallography Open Database and relaxing it with the learned potential PET-OMat"}, "ground_state": {"method": "r²SCAN", "program": "dft", "energy_above_hull_meV_per_atom": 1, "magnetic_order": "ferrimagnetic"}, "notes_on_the_results": {"notes": ["With 2% less and more volume (steps of 0.02 in ln V), and the shape and atoms relaxed, in the same magnetic order, the pressure changes by +2.10 and −1.92 GPa, which is a bulk modulus of 100 GPa. Each 1% of volume changes a by 0.25% and c by 0.49%.", "The integral of the spin density's size, which is 2.50 μB per atom, changes by −1.55% when squeezed and by +1.51% when stretched, so d ln m/d ln V is 0.77. The net moment changes by −0.086 and +0.092 μB per formula unit."]}, "run_times": {"this_property": ["r²SCAN relaxation in a fixed cell, 7 runs (9 atoms, 810 k-points, spin-polarised): from 14 s (2 steps) to 24 s (4 steps) on 16 vCPUs (AMD EPYC), summing to 2.0 min."]}}